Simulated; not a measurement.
{"formula": "Ba2InAlO5", "space_group": "P6_3/mmc", "property": "Seebeck coefficient against doping and temperature", "of": {"carriers": "holes"}, "method": {"name": "Boltzmann equation at a constant relaxation time, on r²SCAN's bands with spin–orbit coupling", "program": "The DFT code and BoltzTraP2 26.3.1", "known_error": "In our only tests with gaps over 1 eV in r²SCAN, on three oxides and TiCoSb, whose gaps reach 2.2 eV, it fell short of all 14 measured coefficients, typically by a third."}, "notes": ["BoltzTraP2 interpolated the bands from 53 k-points that symmetry leaves distinct, and misses further points near the edges by about 2 meV.", "Each mass is that of one parabolic band with as many holes and the same conductivity or Seebeck coefficient.", "While one sign of carrier conducts, the coefficient depends on how the relaxation time changes with energy, and not on its length. The second set of values has scattering in proportion to the density of states, which in doped crystals missed measurements by more, nearly always falling short, and sometimes had the wrong sign.", "Doping only moves the Fermi level in the static crystal's bands, which is crude at 10²¹ per cm³. Phonon drag and polarons are left out, and whether the crystal can be so doped or so heated isn't calculated.", "The remaining notes are on the crystal's structure and ground state.", "A real form can lie above another if it is made at high pressure or temperature. DFT can also misrank two forms, as r²SCAN puts rutile above anatase, and hcp Co above bcc.", "The gap of an oxide of Zn, Cd, In or tetravalent Sn in r²SCAN is often half the real one."], "caution": "Some of these results are doubtful; see the notes after them.", "structure": {"cell": {"a": 5.86, "c": 19.765}, "sites": [["Ba", "2a", 0, 0, 0], ["Ba", "2c", "1/3", "2/3", 0.25], ["Ba", "4f", "1/3", "2/3", 0.6057], ["In", "4f", "1/3", "2/3", 0.0667], ["Al", "4e", 0, 0, 0.1631], ["O", "2b", 0, 0, 0.25], ["O", "6g", 0.5, 0, 0], ["O", "12k", 0.1633, 0.3266, 0.1338]], "relaxed_in": "r²SCAN", "starting_structure": "a measured one from the Crystallography Open Database"}, "values": {"net_doping_per_cm3": [1e+18, 1e+19, 1e+20, 1e+21], "seebeck_coefficient_microvolt_per_K": {"300 K": [718, 521, 330, 156], "600 K": [794, 596, 398, 198], "900 K": [815, 617, 418, 216]}, "seebeck_coefficient_with_scattering_by_density_of_states_microvolt_per_K": {"300 K": [626, 429, 248, 138], "600 K": [779, 580, 386, 208], "900 K": [821, 623, 425, 229]}, "seebeck_coefficient_by_axis_microvolt_per_K": {"a": {"300 K": [719, 521, 330, 157], "600 K": [795, 596, 398, 198], "900 K": [815, 616, 418, 215]}, "c": {"300 K": [601, 403, 207, 16], "600 K": [718, 529, 336, 205], "900 K": [1026, 832, 641, 492]}}, "conductivity_over_relaxation_time_1e18_per_ohm_m_s": {"300 K": [0.0071, 0.071, 0.7, 7.4], "600 K": [0.0076, 0.076, 0.76, 7.8], "900 K": [0.0076, 0.076, 0.76, 7.6]}, "conductivity_over_relaxation_time_by_axis_1e18_per_ohm_m_s": {"a": {"300 K": [0.011, 0.11, 1.0, 11], "600 K": [0.011, 0.11, 1.1, 12], "900 K": [0.011, 0.11, 1.1, 11]}, "c": {"300 K": [7.7e-05, 0.00076, 0.0067, 0.026], "600 K": [3.2e-05, 0.00032, 0.0031, 0.021], "900 K": [4.4e-05, 0.00044, 0.0044, 0.047]}}, "fermi_level_below_the_valence_band_top_eV": {"300 K": [-0.14, -0.08, -0.02, 0.06], "600 K": [-0.34, -0.23, -0.1, 0.03], "900 K": [-0.56, -0.38, -0.2, 0.0]}, "conductivity_mass_in_electron_masses": {"300 K": [4.0, 4.0, 4.0, 3.8], "600 K": [3.7, 3.7, 3.7, 3.6], "900 K": [3.7, 3.7, 3.7, 3.7]}, "seebeck_mass_in_electron_masses": {"300 K": [5.7, 5.7, 6.0, 6.5], "600 K": [5.1, 5.1, 5.1, 4.7], "900 K": [4.0, 4.0, 4.0, 3.7]}, "highest_power_factor_over_relaxation_time_1e10_W_per_m_K2_s": {"300 K": 18, "600 K": 31, "900 K": 35}, "doping_at_that_power_factor_per_cm3": {"300 K": 1e+21, "600 K": 1e+21, "900 K": 1e+21}, "seebeck_coefficient_at_that_power_factor_microvolt_per_K": {"300 K": 156, "600 K": 198, "900 K": 216}, "gap_of_these_bands_eV": 2.46}, "ground_state": {"method": "r²SCAN", "program": "dft", "energy_above_hull_meV_per_atom": 18, "magnetic_order": "none"}, "notes_on_the_results": {"notes": ["The bands have a gap of 2.46 eV, against a gap of 2.48 eV without spin–orbit coupling.", "Within 0.3 eV of their top, the valence bands have maxima at Γ (one valley), at A (one valley), at Γ (one valley, 0.04 eV lower), at A (one valley, 0.05 eV lower) and further off at other points. Valleys with a barrier of under 15 meV between them count as one.", "In so long a cell, one of the valleys that are listed at Γ and A may be only another's fold along c.", "The values without an axis are for grains of all orientations side by side. It can conduct under 5% as well along c as it does at best, so the coefficient there is of little use.", "The highest power factor is sought among the dopings of 10¹⁷ to 10²¹ per cm³ that give the coefficient the carriers' own sign, and leave the Fermi level within 0.5 eV of the gap. At 300, 600 and 900 K it is still rising at one of those limits.", "The remaining notes are on the crystal's structure and ground state.", "The crystal lies 18 meV per atom above another structure of this formula, one built by analogy with a form of Ba₂InGaO₅, in space group Imma."]}, "run_times": {"this_property": ["r²SCAN+SOC single point with band energies, 3 runs (36 atoms, 32 k-points): from 28 s (bands at 13 k-points) to 58 s (bands at 48 k-points) on 16 vCPUs (AMD EPYC), summing to 1.9 min.", "BoltzTraP2, band interpolation and Boltzmann transport (36 atoms, 26 bands, 53 irreducible k-points): 3 s on 4 vCPUs (AMD EPYC).", "BoltzTraP2, band interpolation and search for valleys (36 atoms, 26 bands, 53 irreducible k-points): 2 s on 4 vCPUs (AMD EPYC).", "Together these used 31 vCPU-minutes."]}}